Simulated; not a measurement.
{"formula": "Mg2SnVO6", "space_group": "P1", "property": "piezoelectric response", "method": {"name": "r²SCAN+U (U = 1 eV on V), from the Berry phases and stresses of strained cells, the Born charges and the vibrations at Γ, at 0 K, with those charges from Berry phases, and with the electronic permittivity in HSE06, in its magnetic order", "program": "dft", "known_error": "In our tests of r²SCAN on three crystals like wurtzite, d₃₃ was 2 to 20% from the measured one, and a soft crystal's coefficients, or those whose electrons' and atoms' parts largely cancel, can be much further off; none of those tests was on a magnet."}, "notes": ["Perturbation theory here doesn't take r²SCAN with spin, so the electronic permittivity, on which k² and g rest in part, is HSE06's. In our tests HSE06's electronic permittivity was 5% below the measured one in MnO, and 7 to 25% below PBEsol+U's in four oxides.", "The coefficients are the independent ones of one domain, in Voigt's notation, with x along a and y in the plane of a and b. e is for a held strain, and d for a free crystal. Both change sign in the inverted crystal.", "The values leave out spin–orbit coupling.", "The remaining notes are on the crystal's structure and ground state.", "r²SCAN+U can choose the wrong magnetic order, or give one to a crystal that really has none.", "A U can give moments to a compound with one d electron that really has none, as it does the metal SrVO₃, and VO₂, whose ions really pair."], "values": {"largest_longitudinal_e_C_per_m2": 2.39, "largest_longitudinal_d_pC_per_N": 11.9, "largest_shear_d_pC_per_N": 14.3, "size_of_hydrostatic_d_pC_per_N": 4.5, "largest_longitudinal_g_mV_m_per_N": 57.0, "largest_thickness_coupling_k2_percent": 10.2, "largest_shear_thickness_coupling_k2_percent": 9.7, "largest_clamped_film_e31f_C_per_m2": 1.47, "largest_harvesting_figure_GPa": 10.8, "e_C_per_m2": {"e11": 0.57, "e12": 0.67, "e13": 0.44, "e14": -0.35, "e15": 0.89, "e16": -0.65, "e21": -0.69, "e22": 0.1, "e23": -0.23, "e24": 0.4, "e25": -0.23, "e26": 0.54, "e31": 0.29, "e32": 0.14, "e33": 0.61, "e34": -0.11, "e35": 0.55, "e36": -0.4}, "d_pC_per_N": {"d11": 1.9, "d12": 0.9, "d13": 0.7, "d14": -4.3, "d15": 10.8, "d16": -7.6, "d21": -3.0, "d22": 1.8, "d23": -0.5, "d24": 4.4, "d25": -3.7, "d26": 6.1, "d31": 0.9, "d32": -0.9, "d33": 2.2, "d34": -1.6, "d35": 6.8, "d36": -4.7}}, "structure": {"cell": {"a": 5.107, "b": 5.133, "c": 5.451, "alpha": 62.19, "beta": 62.4, "gamma": 60.71}, "sites": [["Mg", "1a", 0, 0, 0], ["Mg", "1a", 0.4945, 0.5075, 0.5037], ["Sn", "1a", 0.791, 0.7901, 0.6346], ["V", "1a", 0.2914, 0.2998, 0.1275], ["O", "1a", 0.088, 0.4002, 0.8375], ["O", "1a", 0.1776, 0.9257, 0.3249], ["O", "1a", 0.3938, 0.6885, 0.8293], ["O", "1a", 0.5479, 0.2015, 0.32], ["O", "1a", 0.6745, 0.0974, 0.8292], ["O", "1a", 0.9088, 0.5825, 0.3209]], "relaxed_in": "r²SCAN+U (U = 1 eV on V)", "starting_structure": "a calculated one from the Alexandria database"}, "ground_state": {"method": "r²SCAN+U", "program": "dft", "energy_above_hull_meV_per_atom": 52, "magnetic_order": "ferromagnetic"}, "notes_on_the_results": {"notes": ["Elastic constants, with the atoms free and no field: C₁₁ = 326, C₁₂ = 125, C₁₃ = 107, C₂₂ = 311, C₂₃ = 114, C₃₃ = 300, C₄₄ = 99.3, C₅₅ = 90.9 and C₆₆ = 98.6 GPa, among others.", "The longitudinal e is largest in size along (x, y, z) = (0.70, −0.48, 0.53), at +2.39 C/m². Of that, −0.01 comes from the electrons with the atoms held, and +2.40 from the atoms' shifts.", "A plate's most nearly longitudinal thickness vibration has a coupling k² of up to 10.2%, with the plate's normal along (x, y, z) = (0.71, −0.47, 0.53). Along it, the static permittivity with the cell held is 20.2, and the stiffness against stretching is 280 GPa. A shear thickness vibration's k² is up to 9.7%, with the normal along (x, y, z) = (0.98, 0.01, 0.19). Its motion is along (x, y, z) = (−0.08, −0.62, 0.78), with an e of 1.24 C/m² in size and a stiffness at zero field of 89.5 GPa. The static permittivity along that normal is 18.0.", "In a film that its substrate holds in the plane, the transverse coefficient e₃₁,f, which is the charge on its faces for a stretch in the plane, is up to 1.47 C/m² in size, with the film's normal along (x, y, z) = (0.68, −0.44, 0.59). With that normal, e₃₁,f is −1.47 C/m² for a stretch along (x, y, z) = (0.72, 0.57, −0.40), against −0.89 for one across that. Of the −1.47, −0.03 comes from the electrons with the atoms held, and −1.44 from the atoms' shifts. The harvesting figure e₃₁,f²/ε is up to 10.8 GPa, with the normal along (x, y, z) = (0.68, −0.48, 0.55), where the film's relative permittivity is 22.5.", "In size, the largest longitudinal d is 11.9 pC/N, along (x, y, z) = (0.71, −0.45, 0.54). The largest voltage coefficient g of a plate with electrodes on its faces, which is d over the free crystal's permittivity, both along its normal, is 57.0 mV m/N, along (x, y, z) = (0.72, −0.49, 0.50). The largest shear coefficient of any cut is 14.3 pC/N in size, with the field along (x, y, z) = (0.99, −0.13, 0.10), and the shear in a plane that contains the field. The hydrostatic coefficient, which is the polarisation that an equal pressure on all sides gives, is 4.5 pC/N in size.", "For comparison, the crystal was relaxed again and calculated wholly in PBEsol, with a U of 2.4 eV on V. Its volume there is 0.3% larger. Its gap on the k-mesh is then 1.11 eV. That gives a largest longitudinal e of 2.33 C/m² and d of 12.4 pC/N. That relaxation, and any run in PBEsol with phonons or Berry phases, count in this record's times, but not in its values."]}, "run_times": {"this_property": ["r²SCAN+U finite-difference Γ-point phonons with their ground state (10 atoms, 6×6×6 k-mesh, spin-polarised): 11 min on 16 vCPUs (AMD EPYC).", "r²SCAN+U single point with Berry-phase polarisation, 74 runs (10 atoms, spin-polarised): from 18 s to 59 s (both of those: 448 k-points) on 16 vCPUs, summing to 40 min.", "HSE06 single point (10 atoms, 100 k-points, spin-polarised): 4.3 min on 16 vCPUs (AMD EPYC).", "HSE06 DFPT permittivity and Born charges with their ground state (10 atoms, 100 k-points, further k-points of its own for the field's response, spin-polarised): 5.7 min on 32 vCPUs (Intel Xeon).", "PBEsol+U single point, 4 runs (10 atoms, spin-polarised): from 7 s (48 k-points, light settings) to 20 s (108 k-points) on 4 vCPUs (AMD EPYC), summing to 53 s.", "PBEsol+U search for the lowest filling of the orbitals, 2 runs (10 atoms, 3×3×3 k-mesh, spin-polarised, light settings): 8 to 26 s each on 4 vCPUs (AMD EPYC).", "PBEsol+U relaxation, 2 runs (10 atoms, spin-polarised): 17 s (108 k-points, 8 steps) and 22 s (392 k-points, 2 steps) on 16 vCPUs (AMD EPYC).", "PBEsol+U single point with band energies, 2 runs (10 atoms, 392 k-points, spin-polarised): 21 s (bands at 22 k-points) and 27 s (bands at 263 k-points) on 16 vCPUs (AMD EPYC).", "PBEsol+U DFPT Γ-point phonons, permittivity and Born charges with their ground state (10 atoms, 6×6×6 k-mesh, further k-points of its own for the field's response, spin-polarised): 82 s on 16 vCPUs (AMD EPYC).", "PBEsol+U single point with Berry-phase polarisation, 13 runs (10 atoms, 294 k-points, spin-polarised): 9 to 42 s each on 16 vCPUs, summing to 3.4 min.", "Together these used 19 vCPU-hours."]}}